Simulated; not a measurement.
{"formula": "Cr2Se3", "space_group": "P-1", "property": "electric field gradients and quadrupole couplings", "method": {"name": "r²SCAN", "program": "dft", "known_error": "In our tests on 74 crystals, none a known magnet or with a U, 83 quadrupole couplings lay typically 10% from the measured ones, but small ones can be far off, and in four salts with nearly degenerate d orbitals Fe's Mössbauer splittings were mostly 1.6 to 3 times too large."}, "notes": ["The gradients are for atoms at rest. Vzz is the tensor's principal value of largest size. A coupling is the size of eQVzz/h, for the isotope's tabulated quadrupole moment Q (Stone, IAEA, INDC(NDS)-0833, 2021). A site's number counts its element's sites in the structure's order.", "The gradients are those of the magnetic state, whose order, uneven filling of the orbitals or slight distortion can give a site a gradient or an asymmetry that the structure's symmetry forbids. Where it makes a site's atoms differ, the largest is given. An NQR line leaves out the hyperfine field of that order, which would split it.", "The remaining notes are on the crystal's structure and ground state.", "Without a U, r²SCAN can turn an insulating sulfide or selenide with moments into a metal, as r²SCAN did GaV₄S₈ in our tests, though most such metals had no gap in HSE06 either.", "r²SCAN can give a metal moments that are too large, or that the real one lacks, and can choose the wrong order.", "r²SCAN's large moments on Cr made several metals' volumes over 5% too large in our tests."], "caution": "Some of these results are doubtful; see the notes after them.", "values": {"sites": {"Cr1": {"Vzz_1e21_V_per_m2": -2.78, "asymmetry": 0.25, "Vzz_axis": "towards a neighbouring Se", "isotope": "53Cr", "quadrupole_coupling_size_MHz": 10.1, "highest_NQR_line_MHz": 5.09}, "Cr2": {"Vzz_1e21_V_per_m2": -2.62, "asymmetry": 0.89, "Vzz_axis": "towards a neighbouring Se", "isotope": "53Cr", "quadrupole_coupling_size_MHz": 9.51, "highest_NQR_line_MHz": 5.34}, "Cr3": {"Vzz_1e21_V_per_m2": -1.63, "asymmetry": 0.27, "Vzz_axis": "towards a neighbouring Se", "isotope": "53Cr", "quadrupole_coupling_size_MHz": 5.9, "highest_NQR_line_MHz": 2.98}, "Cr4": {"Vzz_1e21_V_per_m2": -1.23, "asymmetry": 0.19, "Vzz_axis": "at 58° to its shortest bond (to Se)", "isotope": "53Cr", "quadrupole_coupling_size_MHz": 4.45, "highest_NQR_line_MHz": 2.24}, "Se1": {"Vzz_1e21_V_per_m2": -4.44, "asymmetry": 0.7}, "Se2": {"Vzz_1e21_V_per_m2": 7.49, "asymmetry": 0.37}, "Se3": {"Vzz_1e21_V_per_m2": -6.11, "asymmetry": 0.49}, "Se4": {"Vzz_1e21_V_per_m2": 5.79, "asymmetry": 0.23}, "Se5": {"Vzz_1e21_V_per_m2": 6.32, "asymmetry": 0.3}, "Se6": {"Vzz_1e21_V_per_m2": 8.4, "asymmetry": 0.44}}}, "structure": {"cell": {"a": 6.913, "b": 7.306, "c": 8.624, "alpha": 90.61, "beta": 104, "gamma": 105.01}, "sites": [["Cr", "2i", 0.0106, 0.2593, 0.4823], ["Cr", "2i", 0.3103, 0.0658, 0.8412], ["Cr", "2i", 0.3231, 0.5928, 0.8271], ["Cr", "2i", 0.3294, 0.8269, 0.325], ["Se", "2i", 0.0508, 0.7584, 0.8111], ["Se", "2i", 0.0575, 0.2688, 0.7911], ["Se", "2i", 0.2752, 0.0624, 0.5291], ["Se", "2i", 0.271, 0.5745, 0.5262], ["Se", "2i", 0.3984, 0.0942, 0.1403], ["Se", "2i", 0.4118, 0.6108, 0.1331]], "relaxed_in": "r²SCAN", "starting_structure": "a calculated one from the Alexandria database"}, "ground_state": {"method": "r²SCAN", "program": "dft", "energy_above_hull_meV_per_atom": 12, "magnetic_order": "ferromagnetic"}, "notes_on_the_results": {"notes": ["By Löwdin's projections, Cr1's d orbitals hold 4.76 electrons, and dxy + dx²−y² − (dxz + dyz)/2 − dz² is −0.07, with z along the axis of Vzz; Cr2's d orbitals hold 4.76 electrons, and dxy + dx²−y² − (dxz + dyz)/2 − dz² is −0.06, with z along the axis of Vzz; Cr3's d orbitals hold 4.74 electrons, and dxy + dx²−y² − (dxz + dyz)/2 − dz² is −0.07, with z along the axis of Vzz. These counts move charge from anions to cations, so they compare only between sites with like neighbours, and to about 0.03 electron. A positive imbalance makes Vzz more positive, but uneven p orbitals, which aren't counted, often outweigh it.", "At Se1, Se2, Se3, Se4, Se5 and Se6, a coarser mesh of k-points may change the gradient by up to a quarter, or by 0.04 × 10²¹ V/m² where it is small.", "Where the asymmetry is near 1, Vzz's sign and axis say little.", "The remaining notes are on the crystal's structure and ground state.", "The crystal lies 12 meV per atom above another structure of this formula, a measured one (COD 1527062) in space group R-3."]}, "run_times": {"this_property": ["r²SCAN single point with electric field gradients, 2 runs (20 atoms, spin-polarised): 2.3 min (245 k-points) and 11 min (486 k-points) on 16 vCPUs.", "r²SCAN single point (20 atoms, 320 k-points, spin-polarised): 8.3 min on 16 vCPUs (Intel Xeon).", "Together these used 5.7 vCPU-hours."]}}